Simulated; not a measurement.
{"material": "amorphous SiO₂/largely crystalline HfO₂ with an oxide layer of 75% P and 25% Pa", "family": "dipole layers between amorphous silica and largely crystalline hafnia", "design": {"dopant": "P", "codopant": "Pa", "share": 25}, "added_cations_1e14_per_cm2": {"P": 5.44, "Pa": 1.81}, "method": "Learned potentials made this structure. NEP89 quenched the two films, and PET-MAD relaxed them, and then, with every mass set to 25 u, melted the middle of the stack at 5000 K, held it at 3200 K for 4.5 ps, cooled it to 1400 K in 9 ps and then to 100 K, and relaxed it. r²SCAN at 500 eV (PAW, Γ point, dipole correction) then relaxed it for up to 12 steps, towards 0.12 eV/Å. Atoms tagged 0 stayed where the potentials put them, and those tagged 2 moved as one body. The undoped stacks' and crystalline oxides' values were calculated beforehand in the DFT code, with the same PAW files. A threshold shift is the vacuum step of a blank, which is the same stack with a layer of HfO₂, less this stack's. In trials with P alone, no chain of bonds joined the silica to the hafnia in 3 of 16 cells. The shift of such a cell is that of two separate faces with the oxide between them, and not of a bonded gate stack.", "check_against_measurements": "This method missed its check: for six elements, differences between mean shifts were 0.32 V off, where 0.25 was allowed and predicting no change gives 0.44. That supports a large change's direction, and not its size. The other quantities are unchecked. No measured shift was compared for P. No measured shift was compared for Pa.", "limits": "There is no silicon channel, gate metal or fixed charge, and the layer was put at the interface by hand. The potentials have no explicit long-range electrostatics. PET-MAD's energies favour large dipoles more than r²SCAN's do, so it probably exaggerates differences between layers. The slab's free faces can set its gap. The melt's height is fixed by an assumed volume for each oxide, which the added thickness mostly repeats.", "note": "This is one small glass. Its step scatters from glass to glass by 0.6 to 1.2 V, depending on the layer, so only the mean of many is a prediction. A state's shares are as the DFT code divides it among the atoms, and another division would give other shares.", "zero_of_the_shifts": "The blank only adds HfO₂ to HfO₂, which should shift nothing, yet its vacuum step lies 0.26 ± 0.05 V from that of the stack with no layer, for an unknown cause. So the zero of these shifts is unsure by about that much, and those from the blank were mostly more negative than the measured ones.", "threshold_shift_of_all_cells_V": {"mean": -0.594, "standard_error": 0.094, "cells": 126, "mean_from_the_stack_with_no_layer": -0.326}, "r2SCAN": {"vacuum_step_hafnia_less_silica_eV": -1.182, "slab_gap_eV": 3.224, "highest_filled_state_shares": {"O": 0.94, "Si": 0.0, "Hf": 0.03, "P": 0.02, "Pa": 0.01}, "lowest_empty_state_shares": {"O": 0.1, "Si": 0.0, "Hf": 0.0, "P": 0.0, "Pa": 0.9}, "threshold_shift_V": -0.495, "largest_force_left_eV_per_angstrom": 0.106, "dopants": {"P": {"effective_coordination_number": 3.93, "oxygen_bond_angstrom": 1.536, "share_of_its_oxygens_on_Si": 0.17, "share_of_its_oxygens_on_Hf": 0.52}, "Pa": {"effective_coordination_number": 5.27, "oxygen_bond_angstrom": 2.168, "share_of_its_oxygens_on_Si": 0.17, "share_of_its_oxygens_on_Hf": 0.25}}, "Si_O_Si_bridges": 45, "oxygens_on_one_Si": 6, "O_O_bonds": 0}, "structure_from_the_learned_potentials": {"cell_angstrom": [10.5, 10.5, 30.0], "elements": "O O O O Si O O Si Si Si O O Si O O O O Si Si O O O O O Si Si O Si O O O O O Si Si Si O Si Si Si Si O O O O O O Si O O O O O O O O O O Si Si Si O O Si O O Si O O O Si O O O Hf O O Hf O O O Hf O O Hf O Hf Hf O O O O Hf Hf Hf O O O Hf Hf O O O O O O O Hf Hf Hf Hf O O Hf Hf O O O O Hf O O Hf Hf O Hf O Hf O O O Hf O O O O O O Hf O O O O O O P O O O P O O O O O O P P P O O O O Pa O O P O O O O Pa", "tags": "0100101111100111011011101001101010000000011100100110101000010000011011102121121212222122211211122112222222111111122211111211211212121212222212111111111111111111111111111111", "positions_angstrom": [[6.782, 2.084, 7.333], [3.128, 5.962, 15.348], [2.41, 1.189, 8.13], [6.141, 0.869, 5.093], [1.86, 4.827, 12.217], [6.708, 7.78, 6.362], [5.934, 7.396, 11.789], [10.323, 2.026, 10.752], [0.019, 5.005, 9.679], [6.838, 8.76, 11.758], [3.317, 4.131, 12.238], [4.824, 8.987, 5.214], [7.979, 6.825, 6.78], [5.076, 2.124, 11.834], [4.634, 6.153, 9.758], [1.358, 5.064, 10.675], [10.348, 5.186, 8.015], [2.343, 0.498, 9.587], [8.406, 7.154, 9.694], [9.706, 1.882, 7.736], [1.298, 1.44, 10.395], [7.188, 6.105, 9.872], [9.706, 6.324, 10.199], [5.014, 4.557, 7.53], [5.171, 0.829, 10.847], [10.426, 5.354, 6.4], [1.465, 5.712, 5.948], [0.732, 2.298, 13.503], [2.017, 9.435, 9.234], [2.702, 5.34, 8.225], [10.005, 3.505, 10.118], [10.083, 3.88, 5.843], [10.148, 1.919, 12.352], [9.359, 0.531, 8.57], [7.016, 2.098, 5.72], [4.957, 0.007, 5.821], [5.346, 5.989, 5.272], [6.513, 0.741, 8.19], [1.21, 9.049, 7.853], [5.143, 7.518, 5.881], [9.977, 2.309, 6.189], [8.065, 8.414, 10.704], [2.518, 8.367, 14.374], [0.972, 3.876, 13.191], [9.336, 6.486, 5.904], [7.905, 10.429, 8.208], [3.667, 0.438, 10.472], [2.366, 6.455, 7.098], [0.948, 1.643, 5.854], [5.931, 9.994, 11.287], [6.016, 1.324, 9.581], [7.331, 5.355, 6.969], [8.866, 7.744, 15.397], [8.602, 1.874, 5.38], [4.124, 3.606, 9.824], [1.222, 7.476, 7.644], [6.362, 3.542, 5.32], [3.753, 7.246, 6.744], [2.174, 0.802, 6.534], [5.879, 6.108, 10.807], [5.979, 4.816, 6.25], [10.334, 9.829, 8.129], [5.356, 10.391, 7.419], [4.13, 4.898, 8.846], [1.809, 9.721, 6.506], [1.917, 6.247, 12.997], [4.583, 3.608, 11.402], [3.577, 0.885, 5.714], [9.298, 0.953, 10.115], [5.772, 4.703, 11.612], [2.082, 6.846, 14.479], [8.545, 7.534, 8.099], [7.618, 5.567, 23.08], [9.696, 4.007, 20.423], [2.366, 6.686, 23.377], [2.394, 1.511, 21.248], [7.216, 5.855, 16.872], [9.368, 1.435, 23.378], [9.331, 9.415, 20.596], [7.616, 8.094, 22.888], [7.328, 4.722, 20.095], [4.116, 4.103, 24.477], [4.108, 2.846, 22.894], [5.866, 8.059, 24.84], [2.366, 1.438, 23.378], [7.526, 7.033, 19.112], [5.868, 6.685, 23.372], [4.115, 9.352, 24.475], [2.369, 5.252, 24.907], [8.327, 9.381, 18.177], [2.079, 4.019, 20.604], [0.613, 8.093, 22.891], [7.617, 8.301, 20.767], [2.278, 0.489, 18.638], [3.989, 2.742, 20.645], [5.869, 5.251, 24.9], [0.614, 2.844, 22.896], [6.063, 9.45, 20.877], [7.549, 8.014, 17.083], [5.867, 1.436, 23.377], [9.367, 2.808, 24.848], [2.364, 8.06, 24.846], [5.866, 10.5, 24.903], [2.367, 0.002, 24.904], [4.116, 0.321, 23.085], [7.616, 2.843, 22.893], [3.638, 1.945, 18.841], [9.163, 5.624, 19.395], [7.696, 2.842, 20.692], [0.618, 2.656, 20.814], [4.434, 8.295, 20.841], [4.763, 5.904, 17.216], [5.905, 3.668, 18.195], [0.616, 9.348, 24.475], [7.617, 9.348, 24.474], [9.367, 10.498, 24.905], [4.012, 9.776, 19.352], [1.318, 9.41, 19.489], [4.391, 4.632, 20.1], [9.263, 0.403, 19.042], [9.25, 6.878, 21.209], [7.617, 0.318, 23.086], [2.545, 5.73, 19.693], [5.781, 5.66, 19.053], [9.366, 8.057, 24.843], [0.499, 8.113, 20.729], [3.535, 9.742, 17.058], [7.618, 4.102, 24.473], [5.84, 2.078, 21.174], [9.365, 5.251, 24.902], [7.306, 9.234, 13.253], [0.617, 4.1, 24.48], [0.577, 1.482, 19.18], [5.865, 2.811, 24.845], [5.689, 0.374, 17.77], [0.617, 0.317, 23.085], [0.618, 5.566, 23.087], [2.365, 2.81, 24.85], [9.368, 6.684, 23.373], [4.108, 8.095, 22.891], [9.339, 1.593, 21.265], [4.115, 5.569, 23.086], [5.629, 8.414, 17.939], [0.603, 6.434, 19.567], [2.396, 7.206, 21.25], [4.794, 9.667, 17.985], [7.4, 3.523, 15.845], [8.886, 4.258, 17.805], [0.685, 6.714, 15.347], [6.424, 9.882, 14.436], [4.238, 1.442, 15.419], [6.845, 0.75, 14.86], [1.672, 1.128, 16.746], [2.052, 1.365, 13.466], [2.386, 5.302, 17.678], [7.846, 1.698, 19.1], [0.298, 0.901, 15.997], [9.784, 6.681, 15.936], [8.111, 4.642, 16.553], [9.674, 0.825, 16.987], [4.114, 6.983, 19.387], [5.9, 6.902, 21.223], [0.074, 2.125, 15.019], [5.563, 2.365, 16.755], [3.851, 3.787, 16.261], [9.676, 6.813, 17.457], [3.546, 5.218, 16.661], [6.508, 8.859, 15.573], [9.234, 5.231, 15.537], [0.61, 10.17, 15.159], [4.951, 9.828, 13.909], [3.004, 10.405, 14.783]]}, "structure_after_r2SCAN": {"cell_angstrom": [10.5, 10.5, 30.0], "elements": "O O O O Si O O Si Si Si O O Si O O O O Si Si O O O O O Si Si O Si O O O O O Si Si Si O Si Si Si Si O O O O O O Si O O O O O O O O O O Si Si Si O O Si O O Si O O O Si O O O Hf O O Hf O O O Hf O O Hf O Hf Hf O O O O Hf Hf Hf O O O Hf Hf O O O O O O O Hf Hf Hf Hf O O Hf Hf O O O O Hf O O Hf Hf O Hf O Hf O O O Hf O O O O O O Hf O O O O O O P O O O P O O O O O O P P P O O O O Pa O O P O O O O Pa", "tags": "0100101111100111011011101001101010000000011100100110101000010000011011102121121212222122211211122112222222111111122211111211211212121212222212111111111111111111111111111111", "positions_angstrom": [[6.782, 2.084, 7.333], [3.329, 6.03, 14.999], [2.41, 1.189, 8.13], [6.141, 0.869, 5.093], [1.849, 4.828, 12.158], [6.708, 7.78, 6.362], [5.997, 7.418, 11.767], [10.292, 2.03, 10.726], [0.005, 4.981, 9.662], [6.877, 8.794, 11.645], [3.306, 4.135, 12.229], [4.824, 8.987, 5.214], [7.979, 6.825, 6.78], [5.09, 2.128, 11.828], [4.657, 6.155, 9.748], [1.367, 4.99, 10.607], [10.348, 5.186, 8.015], [2.325, 0.503, 9.584], [8.43, 7.133, 9.68], [9.706, 1.882, 7.736], [1.267, 1.445, 10.368], [7.214, 6.085, 9.87], [9.727, 6.312, 10.196], [5.014, 4.557, 7.53], [5.166, 0.849, 10.811], [10.426, 5.354, 6.4], [1.465, 5.712, 5.948], [0.723, 2.339, 13.441], [2.019, 9.437, 9.232], [2.702, 5.34, 8.225], [9.949, 3.498, 10.091], [10.083, 3.88, 5.843], [10.124, 1.936, 12.323], [9.359, 0.531, 8.57], [7.016, 2.098, 5.72], [4.957, 0.007, 5.821], [5.346, 5.989, 5.272], [6.513, 0.741, 8.19], [1.21, 9.049, 7.853], [5.143, 7.518, 5.881], [9.977, 2.309, 6.189], [8.107, 8.43, 10.63], [2.805, 8.446, 14.02], [0.938, 3.926, 13.158], [9.336, 6.486, 5.904], [7.905, 10.429, 8.208], [3.648, 0.477, 10.472], [2.366, 6.455, 7.098], [0.948, 1.643, 5.854], [5.913, 9.968, 11.138], [5.999, 1.375, 9.554], [7.331, 5.355, 6.969], [9.11, 8.025, 15.146], [8.602, 1.874, 5.38], [4.123, 3.612, 9.828], [1.222, 7.476, 7.644], [6.362, 3.542, 5.32], [3.753, 7.246, 6.744], [2.174, 0.802, 6.534], [5.902, 6.112, 10.802], [5.979, 4.816, 6.25], [10.334, 9.829, 8.129], [5.356, 10.391, 7.419], [4.13, 4.898, 8.846], [1.809, 9.721, 6.506], [1.879, 6.306, 12.818], [4.582, 3.618, 11.406], [3.577, 0.885, 5.714], [9.274, 0.94, 10.114], [5.763, 4.72, 11.624], [2.264, 6.968, 14.226], [8.545, 7.534, 8.099], [7.804, 5.561, 22.691], [9.861, 4.015, 20.051], [2.552, 6.68, 22.988], [2.561, 1.487, 20.835], [7.426, 6.065, 16.327], [9.554, 1.428, 22.989], [9.563, 9.437, 20.515], [7.802, 8.087, 22.499], [7.5, 4.687, 19.71], [4.302, 4.096, 24.088], [4.294, 2.84, 22.504], [6.053, 8.052, 24.45], [2.552, 1.431, 22.989], [7.662, 6.959, 18.713], [6.055, 6.678, 22.982], [4.302, 9.345, 24.085], [2.555, 5.246, 24.517], [8.342, 9.318, 18.343], [2.295, 4.059, 20.304], [0.8, 8.086, 22.501], [7.81, 8.362, 20.314], [2.435, 0.55, 18.368], [4.175, 2.752, 20.276], [6.056, 5.244, 24.511], [0.801, 2.837, 22.506], [6.229, 9.454, 20.569], [7.76, 8.121, 16.872], [6.054, 1.429, 22.987], [9.554, 2.801, 24.459], [2.55, 8.053, 24.457], [6.053, 10.493, 24.514], [2.554, -0.005, 24.515], [4.302, 0.314, 22.695], [7.802, 2.837, 22.503], [3.763, 2.014, 18.484], [9.334, 5.629, 19.038], [7.878, 2.829, 20.302], [0.819, 2.729, 20.443], [4.627, 8.282, 20.467], [5.002, 5.977, 16.842], [6.136, 3.712, 17.711], [0.803, 9.342, 24.086], [7.804, 9.341, 24.084], [9.554, 10.491, 24.516], [4.152, 9.833, 19.048], [1.316, 9.49, 19.106], [4.588, 4.618, 19.713], [9.533, 0.37, 18.942], [9.421, 6.884, 20.784], [7.804, 0.312, 22.697], [2.731, 5.725, 19.286], [5.955, 5.652, 18.699], [9.552, 8.05, 24.454], [0.674, 8.092, 20.368], [3.713, 9.754, 16.741], [7.805, 4.095, 24.084], [6.025, 2.075, 20.778], [9.552, 5.244, 24.513], [7.444, 9.397, 13.062], [0.804, 4.093, 24.09], [0.746, 1.602, 18.794], [6.052, 2.804, 24.455], [5.81, 0.488, 17.447], [0.804, 0.31, 22.696], [0.805, 5.559, 22.697], [2.552, 2.804, 24.461], [9.555, 6.678, 22.984], [4.294, 8.089, 22.501], [9.557, 1.578, 20.874], [4.302, 5.563, 22.696], [5.814, 8.512, 17.693], [0.805, 6.412, 19.17], [2.576, 7.221, 20.857], [4.96, 9.756, 17.687], [7.66, 3.738, 15.335], [9.045, 4.429, 17.352], [0.969, 7.025, 15.242], [6.578, 10.029, 14.237], [4.345, 1.423, 15.275], [6.976, 0.939, 14.618], [1.782, 1.033, 16.446], [2.097, 1.496, 13.383], [2.697, 5.16, 17.291], [8.124, 1.692, 18.736], [0.39, 0.739, 15.768], [10.011, 6.942, 15.669], [8.335, 4.86, 16.072], [9.835, 0.432, 16.786], [4.266, 6.982, 18.993], [6.087, 6.899, 20.81], [0.039, 2.033, 14.93], [5.904, 2.415, 16.263], [4.257, 3.882, 15.72], [9.817, 7.018, 17.189], [3.835, 5.24, 16.25], [6.746, 9.088, 15.414], [9.534, 5.499, 15.162], [0.762, 10.11, 14.823], [5.119, 9.943, 13.741], [3.111, 10.48, 14.557]]}, "run_times": ["melt and quench of 2 cells with the learned potential PET-MAD, 64 runs (172 atoms): 2,131 to 17,304 s each on 4 vCPUs (AMD EPYC, Intel Xeon).", "r²SCAN relaxation, 128 runs (172 atoms): 285 to 2,963 s each on 16 vCPUs (AMD EPYC, Intel Xeon).", "HSE06 single point, 4 runs (172 atoms): 396 to 627 s each on 16 vCPUs (AMD EPYC)."]}